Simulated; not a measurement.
{"material": "amorphous Lu₀.₉Hf₀.₁O₁.₅₅ on GaN", "family": "amorphous insulators on GaN and silicon carbide", "design": {"channel": "GaN", "host": "Lu", "guest": "Hf", "share": 0.1, "nitrogen": 0}, "what": "one periodic stack of amorphous Lu₀.₉Hf₀.₁O₁.₅₅ and GaN(0001), with two interfaces", "formula": "Ga120Hf4Lu36H18N120O71", "method": "Quenched from the melt with the learned potential PET-MAD, and partly relaxed in r²SCAN with the channel's inner planes held. The barriers use this stack's line-up, HSE06 edges for the channel, and dielectric-dependent PBE0 edges for the vibrating glass. The channel is two mirrored halves, whose backs are capped with hydrogen and face each other across a gap.", "check_against_measurements": {"summary": "Barriers for holes were compared with 18 photoemission values from three groups, mostly of simple oxides on GaN. A change of insulator within one group's values was 0.63 eV off, against 1.03 eV for predicting no change, but among the metal oxides alone it was hardly better than predicting no change. Barriers for electrons failed the same check (1.6 eV off, no better than no change), and oxynitrides, the interface's own dipole and the other properties are unchecked.", "properties": {"barrier for holes": {"bar": "missed, with an error in a change of 0.63 eV, where 0.5 was allowed and predicting no change gives 1.03", "least_change_taken_as_resolved": "0.65 eV"}}, "failed": {"barrier for electrons": "an error in a change of 1.63 eV, against a bar of 0.50 and 1.60 for predicting no change"}}, "known_limit": "Against 12 measured cases on GaN and SiC, ten of this method's conduction edges were within about 0.8 eV, as often high as low. MgO's was about 3 eV too low, and that of an oxide of Al and Ti 1.5 eV too high. So a change in the barrier for electrons between insulators was no better than predicting none.", "caveats": ["By our own rule, a cell is partly crystallised if its cations' strongest Bragg peak is over half a perfect crystal's. Glassy ones have 0.15 to 0.4 of it, and some lie between.", "The hybrid's gaps of these glasses can miss those of real films by about 2 eV either way. Silica's is 9.9 eV against a measured 8.9 (Afanas'ev and Stesmans, 2000), and MgO's barriers on GaN are 2.3 eV for holes and 0.1 for electrons, against a measured 1.2 and 2.8 (Supardan and colleagues, 2019)."], "quench_ps": 13.8, "partly_crystallised": false, "strongest_bragg_peak_of_the_cations": 0.291, "barriers_ev": {"electrons": 1.177, "holes": 1.487}, "r2scan_gap_at_one_k_point_ev": 2.21, "largest_force_left_ev_angstrom": 0.086, "structure_from_learned_potential": {"lattice_angstrom": [[9.567, 5.524, 0.0], [-9.567, 5.524, 0.0], [0.0, 0.0, 45.081]], "sites_fractional": [["Ga", 0.0058, 0.5034, 0.6251], ["Ga", 0.1677, 0.8323, 0.622], ["Ga", 0.9994, 0.0008, 0.6236], ["Ga", 0.1611, 0.329, 0.6202], ["Ga", 0.3373, 0.6667, 0.6211], ["Ga", 0.3326, 0.1665, 0.623], ["Ga", 0.5002, 0.5019, 0.6205], ["Ga", 0.6676, 0.8455, 0.6216], ["Ga", 0.4935, 0.9972, 0.6212], ["Ga", 0.6715, 0.3381, 0.6225], ["Ga", 0.8336, 0.6703, 0.6224], ["Ga", 0.8336, 0.1723, 0.6205], ["N", 0.1697, 0.6671, 0.6081], ["N", 0.3302, 0.0015, 0.6075], ["N", 0.1662, 0.164, 0.608], ["N", 0.3317, 0.4966, 0.6075], ["N", 0.4992, 0.8349, 0.6066], ["N", 0.5018, 0.3348, 0.6085], ["N", 0.6664, 0.6723, 0.6087], ["N", 0.8378, 0.006, 0.6076], ["N", 0.6625, 0.1675, 0.6082], ["N", 0.8374, 0.5044, 0.6089], ["N", 0.0005, 0.8351, 0.6087], ["N", 0.9996, 0.3384, 0.6072], ["Ga", 0.1665, 0.6661, 0.565], ["Ga", 0.3328, 0.0002, 0.5646], ["Ga", 0.1665, 0.1656, 0.5649], ["Ga", 0.333, 0.4996, 0.5643], ["Ga", 0.4999, 0.8335, 0.5641], ["Ga", 0.5002, 0.3329, 0.565], ["Ga", 0.6671, 0.6678, 0.5649], ["Ga", 0.8346, 0.0008, 0.5646], ["Ga", 0.6659, 0.1668, 0.5648], ["Ga", 0.8345, 0.5005, 0.5654], ["Ga", 0.0003, 0.8339, 0.5652], ["Ga", 0.9999, 0.3348, 0.5645], ["N", 0.0, 0.5, 0.5506], ["N", 0.1667, 0.8333, 0.5506], ["N", 0.0, 0.0, 0.5506], ["N", 0.1667, 0.3333, 0.5506], ["N", 0.3333, 0.6667, 0.5506], ["N", 0.3333, 0.1667, 0.5506], ["N", 0.5, 0.5, 0.5506], ["N", 0.6667, 0.8333, 0.5506], ["N", 0.5, 0.0, 0.5506], ["N", 0.6667, 0.3333, 0.5506], ["N", 0.8333, 0.6667, 0.5506], ["N", 0.8333, 0.1667, 0.5506], ["Ga", 0.0, 0.5, 0.5072], ["Ga", 0.1667, 0.8333, 0.5072], ["Ga", 0.0, 0.0, 0.5072], ["Ga", 0.1667, 0.3333, 0.5072], ["Ga", 0.3333, 0.6667, 0.5072], ["Ga", 0.3333, 0.1667, 0.5072], ["Ga", 0.5, 0.5, 0.5072], ["Ga", 0.6667, 0.8333, 0.5072], ["Ga", 0.5, 0.0, 0.5072], ["Ga", 0.6667, 0.3333, 0.5072], ["Ga", 0.8333, 0.6667, 0.5072], ["Ga", 0.8333, 0.1667, 0.5072], ["N", 0.1667, 0.6667, 0.493], ["N", 0.3333, 1.0, 0.493], ["N", 0.1667, 0.1667, 0.493], ["N", 0.3333, 0.5, 0.493], ["N", 0.5, 0.8333, 0.493], ["N", 0.5, 0.3333, 0.493], ["N", 0.6667, 0.6667, 0.493], ["N", 0.8333, 1.0, 0.493], ["N", 0.6667, 0.1667, 0.493], ["N", 0.8333, 0.5, 0.493], ["N", 0.0, 0.8333, 0.493], ["N", 1.0, 0.3333, 0.493], ["Ga", 0.1667, 0.6667, 0.4496], ["Ga", 0.3333, 1.0, 0.4496], ["Ga", 0.1667, 0.1667, 0.4496], ["Ga", 0.3333, 0.5, 0.4496], ["Ga", 0.5, 0.8333, 0.4496], ["Ga", 0.5, 0.3333, 0.4496], ["Ga", 0.6667, 0.6667, 0.4496], ["Ga", 0.8333, 1.0, 0.4496], ["Ga", 0.6667, 0.1667, 0.4496], ["Ga", 0.8333, 0.5, 0.4496], ["Ga", 0.0, 0.8333, 0.4496], ["Ga", 1.0, 0.3333, 0.4496], ["N", 0.0, 0.5, 0.4354], ["N", 0.1667, 0.8333, 0.4354], ["N", 0.0, 0.0, 0.4354], ["N", 0.1667, 0.3333, 0.4354], ["N", 0.3333, 0.6667, 0.4354], ["N", 0.3333, 0.1667, 0.4354], ["N", 0.5, 0.5, 0.4354], ["N", 0.6667, 0.8333, 0.4354], ["N", 0.5, 0.0, 0.4354], ["N", 0.6667, 0.3333, 0.4354], ["N", 0.8333, 0.6667, 0.4354], ["N", 0.8333, 0.1667, 0.4354], ["Ga", 0.0, 0.5, 0.3919], ["Ga", 0.1667, 0.8333, 0.3919], ["Ga", 0.0, 0.0, 0.3919], ["Ga", 0.1667, 0.3333, 0.3919], ["Ga", 0.3333, 0.6667, 0.3919], ["Ga", 0.3333, 0.1667, 0.3919], ["Ga", 0.5, 0.5, 0.3919], ["Ga", 0.6667, 0.8333, 0.3919], ["Ga", 0.5, 0.0, 0.3919], ["Ga", 0.6667, 0.3333, 0.3919], ["Ga", 0.8333, 0.6667, 0.3919], ["Ga", 0.8333, 0.1667, 0.3919], ["N", 0.1667, 0.6667, 0.3777], ["N", 0.3333, 1.0, 0.3777], ["N", 0.1667, 0.1667, 0.3777], ["N", 0.3333, 0.5, 0.3777], ["N", 0.5, 0.8333, 0.3777], ["N", 0.5, 0.3333, 0.3777], ["N", 0.6667, 0.6667, 0.3777], ["N", 0.8333, 1.0, 0.3777], ["N", 0.6667, 0.1667, 0.3777], ["N", 0.8333, 0.5, 0.3777], ["N", 0.0, 0.8333, 0.3777], ["N", 1.0, 0.3333, 0.3777], ["H", 0.3333, 1.0, 0.3551], ["H", 0.1667, 0.1667, 0.3551], ["H", 0.3333, 0.5, 0.3551], ["H", 0.5, 0.8333, 0.3551], ["H", 0.6667, 0.6667, 0.3551], ["H", 0.6667, 0.1667, 0.3551], ["H", 0.8333, 0.5, 0.3551], ["H", 0.0, 0.8333, 0.3551], ["H", 1.0, 0.3333, 0.3551], ["Ga", 0.9966, 0.4985, 0.9993], ["Ga", 0.1679, 0.8332, 0.9998], ["Ga", 0.0026, 0.9981, 0.9996], ["Ga", 0.1638, 0.3314, 0.9992], ["Ga", 0.3282, 0.662, 0.9984], ["Ga", 0.334, 0.1689, 0.9992], ["Ga", 0.4934, 0.4974, 0.0006], ["Ga", 0.6644, 0.833, 0.0077], ["Ga", 0.5022, 0.0044, 0.9986], ["Ga", 0.6638, 0.333, 0.0023], ["Ga", 0.835, 0.6683, 0.0007], ["Ga", 0.8304, 0.1663, 0.0012], ["N", 0.1642, 0.6652, 0.0138], ["N", 0.3333, 0.0011, 0.0136], ["N", 0.1658, 0.1672, 0.0141], ["N", 0.3286, 0.4985, 0.0141], ["N", 0.4957, 0.831, 0.0138], ["N", 0.4972, 0.3337, 0.0151], ["N", 0.6645, 0.6649, 0.0143], ["N", 0.8341, 0.9989, 0.0143], ["N", 0.6654, 0.1665, 0.0153], ["N", 0.8329, 0.5009, 0.0149], ["N", 0.0014, 0.8329, 0.0145], ["N", 0.9992, 0.3334, 0.014], ["Ga", 0.1661, 0.6664, 0.0571], ["Ga", 0.3333, 0.0005, 0.057], ["Ga", 0.1673, 0.1674, 0.0573], ["Ga", 0.3322, 0.4998, 0.0574], ["Ga", 0.4971, 0.833, 0.058], ["Ga", 0.4991, 0.3327, 0.0579], ["Ga", 0.6664, 0.6646, 0.0584], ["Ga", 0.8356, 0.0016, 0.0584], ["Ga", 0.6662, 0.1663, 0.058], ["Ga", 0.834, 0.5, 0.0578], ["Ga", 0.0008, 0.8335, 0.0576], ["Ga", 0.0008, 0.3342, 0.0574], ["N", 0.0, 0.5, 0.0718], ["N", 0.1667, 0.8333, 0.0718], ["N", 0.0, 0.0, 0.0718], ["N", 0.1667, 0.3333, 0.0718], ["N", 0.3333, 0.6667, 0.0718], ["N", 0.3333, 0.1667, 0.0718], ["N", 0.5, 0.5, 0.0718], ["N", 0.6667, 0.8333, 0.0718], ["N", 0.5, 0.0, 0.0718], ["N", 0.6667, 0.3333, 0.0718], ["N", 0.8333, 0.6667, 0.0718], ["N", 0.8333, 0.1667, 0.0718], ["Ga", 0.0, 0.5, 0.1152], ["Ga", 0.1667, 0.8333, 0.1152], ["Ga", 0.0, 0.0, 0.1152], ["Ga", 0.1667, 0.3333, 0.1152], ["Ga", 0.3333, 0.6667, 0.1152], ["Ga", 0.3333, 0.1667, 0.1152], ["Ga", 0.5, 0.5, 0.1152], ["Ga", 0.6667, 0.8333, 0.1152], ["Ga", 0.5, 0.0, 0.1152], ["Ga", 0.6667, 0.3333, 0.1152], ["Ga", 0.8333, 0.6667, 0.1152], ["Ga", 0.8333, 0.1667, 0.1152], ["N", 0.1667, 0.6667, 0.1294], ["N", 0.3333, 1.0, 0.1294], ["N", 0.1667, 0.1667, 0.1294], ["N", 0.3333, 0.5, 0.1294], ["N", 0.5, 0.8333, 0.1294], ["N", 0.5, 0.3333, 0.1294], ["N", 0.6667, 0.6667, 0.1294], ["N", 0.8333, 1.0, 0.1294], ["N", 0.6667, 0.1667, 0.1294], ["N", 0.8333, 0.5, 0.1294], ["N", 0.0, 0.8333, 0.1294], ["N", 1.0, 0.3333, 0.1294], ["Ga", 0.1667, 0.6667, 0.1728], ["Ga", 0.3333, 1.0, 0.1728], ["Ga", 0.1667, 0.1667, 0.1728], ["Ga", 0.3333, 0.5, 0.1728], ["Ga", 0.5, 0.8333, 0.1728], ["Ga", 0.5, 0.3333, 0.1728], ["Ga", 0.6667, 0.6667, 0.1728], ["Ga", 0.8333, 1.0, 0.1728], ["Ga", 0.6667, 0.1667, 0.1728], ["Ga", 0.8333, 0.5, 0.1728], ["Ga", 0.0, 0.8333, 0.1728], ["Ga", 1.0, 0.3333, 0.1728], ["N", 0.0, 0.5, 0.187], ["N", 0.1667, 0.8333, 0.187], ["N", 0.0, 0.0, 0.187], ["N", 0.1667, 0.3333, 0.187], ["N", 0.3333, 0.6667, 0.187], ["N", 0.3333, 0.1667, 0.187], ["N", 0.5, 0.5, 0.187], ["N", 0.6667, 0.8333, 0.187], ["N", 0.5, 0.0, 0.187], ["N", 0.6667, 0.3333, 0.187], ["N", 0.8333, 0.6667, 0.187], ["N", 0.8333, 0.1667, 0.187], ["Ga", 0.0, 0.5, 0.2304], ["Ga", 0.1667, 0.8333, 0.2304], ["Ga", 0.0, 0.0, 0.2304], ["Ga", 0.1667, 0.3333, 0.2304], ["Ga", 0.3333, 0.6667, 0.2304], ["Ga", 0.3333, 0.1667, 0.2304], ["Ga", 0.5, 0.5, 0.2304], ["Ga", 0.6667, 0.8333, 0.2304], ["Ga", 0.5, 0.0, 0.2304], ["Ga", 0.6667, 0.3333, 0.2304], ["Ga", 0.8333, 0.6667, 0.2304], ["Ga", 0.8333, 0.1667, 0.2304], ["N", 0.1667, 0.6667, 0.2446], ["N", 0.3333, 1.0, 0.2446], ["N", 0.1667, 0.1667, 0.2446], ["N", 0.3333, 0.5, 0.2446], ["N", 0.5, 0.8333, 0.2446], ["N", 0.5, 0.3333, 0.2446], ["N", 0.6667, 0.6667, 0.2446], ["N", 0.8333, 1.0, 0.2446], ["N", 0.6667, 0.1667, 0.2446], ["N", 0.8333, 0.5, 0.2446], ["N", 0.0, 0.8333, 0.2446], ["N", 1.0, 0.3333, 0.2446], ["H", 0.3333, 1.0, 0.2673], ["H", 0.1667, 0.1667, 0.2673], ["H", 0.3333, 0.5, 0.2673], ["H", 0.5, 0.8333, 0.2673], ["H", 0.6667, 0.6667, 0.2673], ["H", 0.6667, 0.1667, 0.2673], ["H", 0.8333, 0.5, 0.2673], ["H", 0.0, 0.8333, 0.2673], ["H", 1.0, 0.3333, 0.2673], ["O", 0.6616, 0.3401, 0.9618], ["O", 0.3207, 0.8347, 0.8468], ["O", 0.1891, 0.0512, 0.7309], ["Hf", 0.0715, 0.445, 0.7442], ["Lu", 0.0936, 0.9132, 0.6919], ["Lu", 0.7481, 0.6739, 0.749], ["O", 0.3331, 0.4413, 0.7776], ["O", 0.2213, 0.8442, 0.7237], ["Lu", 0.1856, 0.0058, 0.9322], ["Lu", 0.6659, 0.14, 0.8106], ["Lu", 0.6466, 0.1007, 0.6872], ["O", 0.6795, 0.3582, 0.6644], ["O", 0.6453, 0.0039, 0.8464], ["O", 0.8309, 0.1629, 0.9609], ["O", 0.2612, 0.5866, 0.7196], ["O", 0.1535, 0.155, 0.7897], ["O", 0.127, 0.958, 0.8408], ["O", 0.1757, 0.8304, 0.6628], ["O", 0.8549, 0.0255, 0.8968], ["Lu", 0.2537, 0.2542, 0.7473], ["Lu", 0.9882, 0.4941, 0.8139], ["O", 0.2875, 0.9566, 0.7833], ["O", 0.1385, 0.3124, 0.6605], ["Hf", 0.6748, 0.3437, 0.7478], ["Lu", 0.8468, 0.1755, 0.8701], ["Lu", 0.6591, 0.7051, 0.6821], ["O", 0.3473, 0.1824, 0.6641], ["O", 0.5101, 0.0004, 0.9591], ["O", 0.4601, 0.266, 0.7681], ["O", 0.9861, 0.4925, 0.9578], ["O", 0.3069, 0.4821, 0.8978], ["Lu", 0.3319, 0.337, 0.9305], ["Lu", 0.2774, 0.7734, 0.8013], ["Lu", 0.1224, 0.79, 0.8675], ["Lu", 0.4102, 0.6379, 0.7563], ["O", 0.1544, 0.1519, 0.9061], ["O", 0.4724, 0.845, 0.8948], ["O", 0.6304, 0.1515, 0.7643], ["Lu", 0.6222, 0.8183, 0.8212], ["Lu", 0.7309, 0.4108, 0.868], ["Hf", 0.488, 0.0122, 0.8729], ["O", 0.9282, 0.6028, 0.8501], ["O", 0.7956, 0.0832, 0.7168], ["O", 0.3561, 0.6565, 0.6615], ["O", 0.4923, 0.1338, 0.8355], ["O", 0.6638, 0.1918, 0.8908], ["O", 0.0061, 0.1671, 0.8414], ["Lu", 0.146, 0.4866, 0.9297], ["Lu", 0.8389, 0.681, 0.817], ["O", 0.6723, 0.4898, 0.7184], ["O", 0.8321, 0.6676, 0.96], ["Lu", 0.6606, 0.96, 0.7488], ["O", 0.17, 0.5304, 0.835], ["O", 0.1702, 0.8288, 0.9579], ["O", 0.8297, 0.8543, 0.8366], ["O", 0.7339, 0.4966, 0.7799], ["Lu", 0.0841, 0.8404, 0.7584], ["Lu", 0.7773, 0.2841, 0.9333], ["O", 0.4753, 0.6457, 0.846], ["Lu", 0.9736, 0.1365, 0.9341], ["O", 0.5493, 0.212, 0.7133], ["O", 0.9343, 0.7468, 0.7208], ["O", 0.159, 0.329, 0.9571], ["Lu", 0.3217, 0.6576, 0.8713], ["Lu", 0.9878, 0.6675, 0.9324], ["Lu", 0.002, 0.9986, 0.8731], ["O", 0.6424, 0.5046, 0.8396], ["O", 0.7588, 0.0124, 0.7922], ["O", 0.3908, 0.387, 0.714], ["Lu", 0.2897, 0.4687, 0.6855], ["Lu", 0.3243, 0.7968, 0.6884], ["O", 0.9025, 0.8348, 0.778], ["O", 0.0009, 0.0044, 0.6656], ["O", 0.3228, 0.9777, 0.8996], ["O", 0.9617, 0.3109, 0.9076], ["Lu", 0.6578, 0.4988, 0.9388], ["O", 0.309, 0.6522, 0.9578], ["O", 0.4954, 0.9347, 0.7205], ["O", 0.829, 0.1864, 0.6609], ["O", 0.8147, 0.4881, 0.9104], ["O", 0.1603, 0.6635, 0.9029], ["O", 0.526, 0.3967, 0.9012], ["O", 0.3485, 0.3217, 0.8317], ["O", 0.1047, 0.3025, 0.7239], ["Lu", 0.4551, 0.4648, 0.8658], ["O", 0.4848, 0.4921, 0.96], ["O", 0.4728, 0.9767, 0.6616], ["O", 0.5025, 0.505, 0.6632], ["O", 0.618, 0.7435, 0.7286], ["Lu", 0.1742, 0.3466, 0.8136], ["O", 0.0409, 0.6976, 0.7965], ["Lu", 0.9447, 0.0184, 0.8036], ["Lu", 0.3632, 0.8415, 0.9342], ["Lu", 0.8672, 0.5398, 0.689], ["O", 0.0147, 0.52, 0.6655], ["O", 0.0138, 0.9976, 0.9594], ["Lu", 0.5171, 0.4421, 0.798], ["O", 0.3288, 0.178, 0.9584], ["O", 0.8251, 0.6803, 0.6638], ["O", 0.8833, 0.4269, 0.7325], ["O", 0.8131, 0.3151, 0.8358], ["O", 0.4783, 0.8188, 0.7849], ["O", 0.1995, 0.601, 0.7724], ["O", 0.0081, 0.3446, 0.7839], ["Hf", 0.501, 0.3345, 0.6857], ["Lu", 0.396, 0.0399, 0.7414], ["O", 0.616, 0.66, 0.7877], ["Lu", 0.969, 0.1589, 0.6868], ["Lu", 0.2992, 0.1076, 0.8161], ["O", 0.0211, 0.8404, 0.9013], ["O", 0.6734, 0.8709, 0.6619]]}, "structure_after_r2scan": {"lattice_angstrom": [[9.567, 5.524, 0.0], [-9.567, 5.524, 0.0], [0.0, 0.0, 45.081]], "sites_fractional": [["Ga", 0.0066, 0.5031, 0.6246], ["Ga", 0.1696, 0.8329, 0.6221], ["Ga", 0.0015, 0.0011, 0.6236], ["Ga", 0.1629, 0.33, 0.6202], ["Ga", 0.3378, 0.6665, 0.621], ["Ga", 0.3348, 0.1675, 0.6228], ["Ga", 0.5022, 0.5027, 0.6208], ["Ga", 0.6688, 0.8441, 0.6217], ["Ga", 0.4953, 0.9972, 0.6213], ["Ga", 0.6729, 0.3383, 0.6225], ["Ga", 0.8359, 0.6704, 0.6222], ["Ga", 0.835, 0.1718, 0.6204], ["N", 0.1707, 0.6676, 0.608], ["N", 0.3322, 0.002, 0.6076], ["N", 0.1678, 0.1649, 0.6081], ["N", 0.3337, 0.497, 0.6075], ["N", 0.5007, 0.8348, 0.6067], ["N", 0.5038, 0.3359, 0.6085], ["N", 0.6685, 0.6721, 0.6086], ["N", 0.8391, 0.0055, 0.6077], ["N", 0.6641, 0.1678, 0.6082], ["N", 0.8384, 0.5043, 0.6087], ["N", 0.0026, 0.8358, 0.6087], ["N", 0.0009, 0.3379, 0.6071], ["Ga", 0.1666, 0.6663, 0.5651], ["Ga", 0.3329, 0.0002, 0.5648], ["Ga", 0.1667, 0.1657, 0.565], ["Ga", 0.3333, 0.4996, 0.5644], ["Ga", 0.5001, 0.8335, 0.5642], ["Ga", 0.5005, 0.3332, 0.565], ["Ga", 0.6672, 0.6678, 0.565], ["Ga", 0.8346, 0.0007, 0.5648], ["Ga", 0.6659, 0.1668, 0.5649], ["Ga", 0.8346, 0.5007, 0.5654], ["Ga", 0.0005, 0.834, 0.5653], ["Ga", 0.0001, 0.3348, 0.5645], ["N", 0.0, 0.5, 0.5506], ["N", 0.1667, 0.8333, 0.5506], ["N", 0.0, 0.0, 0.5506], ["N", 0.1667, 0.3333, 0.5506], ["N", 0.3333, 0.6667, 0.5506], ["N", 0.3333, 0.1667, 0.5506], ["N", 0.5, 0.5, 0.5506], ["N", 0.6667, 0.8333, 0.5506], ["N", 0.5, 0.0, 0.5506], ["N", 0.6667, 0.3333, 0.5506], ["N", 0.8333, 0.6667, 0.5506], ["N", 0.8333, 0.1667, 0.5506], ["Ga", 0.0, 0.5, 0.5072], ["Ga", 0.1667, 0.8333, 0.5072], ["Ga", 0.0, 0.0, 0.5072], ["Ga", 0.1667, 0.3333, 0.5072], ["Ga", 0.3333, 0.6667, 0.5072], ["Ga", 0.3333, 0.1667, 0.5072], ["Ga", 0.5, 0.5, 0.5072], ["Ga", 0.6667, 0.8333, 0.5072], ["Ga", 0.5, 0.0, 0.5072], ["Ga", 0.6667, 0.3333, 0.5072], ["Ga", 0.8333, 0.6667, 0.5072], ["Ga", 0.8333, 0.1667, 0.5072], ["N", 0.1667, 0.6667, 0.493], ["N", 0.3333, 1.0, 0.493], ["N", 0.1667, 0.1667, 0.493], ["N", 0.3333, 0.5, 0.493], ["N", 0.5, 0.8333, 0.493], ["N", 0.5, 0.3333, 0.493], ["N", 0.6667, 0.6667, 0.493], ["N", 0.8333, 1.0, 0.493], ["N", 0.6667, 0.1667, 0.493], ["N", 0.8333, 0.5, 0.493], ["N", 0.0, 0.8333, 0.493], ["N", 1.0, 0.3333, 0.493], ["Ga", 0.1667, 0.6667, 0.4496], ["Ga", 0.3333, 1.0, 0.4496], ["Ga", 0.1667, 0.1667, 0.4496], ["Ga", 0.3333, 0.5, 0.4496], ["Ga", 0.5, 0.8333, 0.4496], ["Ga", 0.5, 0.3333, 0.4496], ["Ga", 0.6667, 0.6667, 0.4496], ["Ga", 0.8333, 1.0, 0.4496], ["Ga", 0.6667, 0.1667, 0.4496], ["Ga", 0.8333, 0.5, 0.4496], ["Ga", 0.0, 0.8333, 0.4496], ["Ga", 1.0, 0.3333, 0.4496], ["N", 0.0, 0.5, 0.4354], ["N", 0.1667, 0.8333, 0.4354], ["N", 0.0, 0.0, 0.4354], ["N", 0.1667, 0.3333, 0.4354], ["N", 0.3333, 0.6667, 0.4354], ["N", 0.3333, 0.1667, 0.4354], ["N", 0.5, 0.5, 0.4354], ["N", 0.6667, 0.8333, 0.4354], ["N", 0.5, 0.0, 0.4354], ["N", 0.6667, 0.3333, 0.4354], ["N", 0.8333, 0.6667, 0.4354], ["N", 0.8333, 0.1667, 0.4354], ["Ga", 0.0, 0.5, 0.3919], ["Ga", 0.1667, 0.8333, 0.3919], ["Ga", 0.0, 0.0, 0.3919], ["Ga", 0.1667, 0.3333, 0.3919], ["Ga", 0.3333, 0.6667, 0.3919], ["Ga", 0.3333, 0.1667, 0.3919], ["Ga", 0.5, 0.5, 0.3919], ["Ga", 0.6667, 0.8333, 0.3919], ["Ga", 0.5, 0.0, 0.3919], ["Ga", 0.6667, 0.3333, 0.3919], ["Ga", 0.8333, 0.6667, 0.3919], ["Ga", 0.8333, 0.1667, 0.3919], ["N", 0.1667, 0.6667, 0.3777], ["N", 0.3333, 1.0, 0.3777], ["N", 0.1667, 0.1667, 0.3777], ["N", 0.3333, 0.5, 0.3777], ["N", 0.5, 0.8333, 0.3777], ["N", 0.5, 0.3333, 0.3777], ["N", 0.6667, 0.6667, 0.3777], ["N", 0.8333, 1.0, 0.3777], ["N", 0.6667, 0.1667, 0.3777], ["N", 0.8333, 0.5, 0.3777], ["N", 0.0, 0.8333, 0.3777], ["N", 1.0, 0.3333, 0.3777], ["H", 0.3333, 1.0, 0.3551], ["H", 0.1667, 0.1667, 0.3551], ["H", 0.3333, 0.5, 0.3551], ["H", 0.5, 0.8333, 0.3551], ["H", 0.6667, 0.6667, 0.3551], ["H", 0.6667, 0.1667, 0.3551], ["H", 0.8333, 0.5, 0.3551], ["H", 0.0, 0.8333, 0.3551], ["H", 1.0, 0.3333, 0.3551], ["Ga", 0.9962, 0.4967, 0.9994], ["Ga", 0.1678, 0.8312, 0.9999], ["Ga", 0.0027, 0.9963, 0.9998], ["Ga", 0.1634, 0.3294, 0.9992], ["Ga", 0.3274, 0.6598, 0.9985], ["Ga", 0.3337, 0.1671, 0.9993], ["Ga", 0.4928, 0.4957, 0.0005], ["Ga", 0.6644, 0.832, 0.0072], ["Ga", 0.5022, 0.0032, 0.9986], ["Ga", 0.6635, 0.3318, 0.0024], ["Ga", 0.835, 0.6671, 0.0007], ["Ga", 0.8304, 0.1647, 0.0013], ["N", 0.1639, 0.6634, 0.014], ["N", 0.3333, 0.9996, 0.0137], ["N", 0.1658, 0.1659, 0.0142], ["N", 0.3282, 0.4966, 0.0142], ["N", 0.4955, 0.8296, 0.0137], ["N", 0.4969, 0.3324, 0.0152], ["N", 0.6643, 0.6638, 0.0142], ["N", 0.8343, 0.9975, 0.0145], ["N", 0.6655, 0.1655, 0.0153], ["N", 0.8328, 0.4998, 0.0149], ["N", 0.0014, 0.8312, 0.0146], ["N", 0.9992, 0.332, 0.0141], ["Ga", 0.1659, 0.6662, 0.0571], ["Ga", 0.3332, 0.0004, 0.0569], ["Ga", 0.1673, 0.1674, 0.0572], ["Ga", 0.332, 0.4994, 0.0573], ["Ga", 0.4971, 0.8329, 0.0578], ["Ga", 0.4989, 0.3326, 0.0578], ["Ga", 0.6664, 0.6645, 0.0582], ["Ga", 0.8355, 0.0014, 0.0583], ["Ga", 0.6661, 0.1663, 0.0579], ["Ga", 0.834, 0.5, 0.0577], ["Ga", 0.0009, 0.8333, 0.0576], ["Ga", 0.0009, 0.3342, 0.0573], ["N", 0.0, 0.5, 0.0718], ["N", 0.1667, 0.8333, 0.0718], ["N", 0.0, 0.0, 0.0718], ["N", 0.1667, 0.3333, 0.0718], ["N", 0.3333, 0.6667, 0.0718], ["N", 0.3333, 0.1667, 0.0718], ["N", 0.5, 0.5, 0.0718], ["N", 0.6667, 0.8333, 0.0718], ["N", 0.5, 0.0, 0.0718], ["N", 0.6667, 0.3333, 0.0718], ["N", 0.8333, 0.6667, 0.0718], ["N", 0.8333, 0.1667, 0.0718], ["Ga", 0.0, 0.5, 0.1152], ["Ga", 0.1667, 0.8333, 0.1152], ["Ga", 0.0, 0.0, 0.1152], ["Ga", 0.1667, 0.3333, 0.1152], ["Ga", 0.3333, 0.6667, 0.1152], ["Ga", 0.3333, 0.1667, 0.1152], ["Ga", 0.5, 0.5, 0.1152], ["Ga", 0.6667, 0.8333, 0.1152], ["Ga", 0.5, 0.0, 0.1152], ["Ga", 0.6667, 0.3333, 0.1152], ["Ga", 0.8333, 0.6667, 0.1152], ["Ga", 0.8333, 0.1667, 0.1152], ["N", 0.1667, 0.6667, 0.1294], ["N", 0.3333, 1.0, 0.1294], ["N", 0.1667, 0.1667, 0.1294], ["N", 0.3333, 0.5, 0.1294], ["N", 0.5, 0.8333, 0.1294], ["N", 0.5, 0.3333, 0.1294], ["N", 0.6667, 0.6667, 0.1294], ["N", 0.8333, 1.0, 0.1294], ["N", 0.6667, 0.1667, 0.1294], ["N", 0.8333, 0.5, 0.1294], ["N", 0.0, 0.8333, 0.1294], ["N", 1.0, 0.3333, 0.1294], ["Ga", 0.1667, 0.6667, 0.1728], ["Ga", 0.3333, 1.0, 0.1728], ["Ga", 0.1667, 0.1667, 0.1728], ["Ga", 0.3333, 0.5, 0.1728], ["Ga", 0.5, 0.8333, 0.1728], ["Ga", 0.5, 0.3333, 0.1728], ["Ga", 0.6667, 0.6667, 0.1728], ["Ga", 0.8333, 1.0, 0.1728], ["Ga", 0.6667, 0.1667, 0.1728], ["Ga", 0.8333, 0.5, 0.1728], ["Ga", 0.0, 0.8333, 0.1728], ["Ga", 1.0, 0.3333, 0.1728], ["N", 0.0, 0.5, 0.187], ["N", 0.1667, 0.8333, 0.187], ["N", 0.0, 0.0, 0.187], ["N", 0.1667, 0.3333, 0.187], ["N", 0.3333, 0.6667, 0.187], ["N", 0.3333, 0.1667, 0.187], ["N", 0.5, 0.5, 0.187], ["N", 0.6667, 0.8333, 0.187], ["N", 0.5, 0.0, 0.187], ["N", 0.6667, 0.3333, 0.187], ["N", 0.8333, 0.6667, 0.187], ["N", 0.8333, 0.1667, 0.187], ["Ga", 0.0, 0.5, 0.2304], ["Ga", 0.1667, 0.8333, 0.2304], ["Ga", 0.0, 0.0, 0.2304], ["Ga", 0.1667, 0.3333, 0.2304], ["Ga", 0.3333, 0.6667, 0.2304], ["Ga", 0.3333, 0.1667, 0.2304], ["Ga", 0.5, 0.5, 0.2304], ["Ga", 0.6667, 0.8333, 0.2304], ["Ga", 0.5, 0.0, 0.2304], ["Ga", 0.6667, 0.3333, 0.2304], ["Ga", 0.8333, 0.6667, 0.2304], ["Ga", 0.8333, 0.1667, 0.2304], ["N", 0.1667, 0.6667, 0.2446], ["N", 0.3333, 1.0, 0.2446], ["N", 0.1667, 0.1667, 0.2446], ["N", 0.3333, 0.5, 0.2446], ["N", 0.5, 0.8333, 0.2446], ["N", 0.5, 0.3333, 0.2446], ["N", 0.6667, 0.6667, 0.2446], ["N", 0.8333, 1.0, 0.2446], ["N", 0.6667, 0.1667, 0.2446], ["N", 0.8333, 0.5, 0.2446], ["N", 0.0, 0.8333, 0.2446], ["N", 1.0, 0.3333, 0.2446], ["H", 0.3333, 1.0, 0.2673], ["H", 0.1667, 0.1667, 0.2673], ["H", 0.3333, 0.5, 0.2673], ["H", 0.5, 0.8333, 0.2673], ["H", 0.6667, 0.6667, 0.2673], ["H", 0.6667, 0.1667, 0.2673], ["H", 0.8333, 0.5, 0.2673], ["H", 0.0, 0.8333, 0.2673], ["H", 1.0, 0.3333, 0.2673], ["O", 0.6602, 0.3381, 0.9621], ["O", 0.3203, 0.8294, 0.8479], ["O", 0.1919, 0.0486, 0.7314], ["Hf", 0.0738, 0.4418, 0.7447], ["Lu", 0.0946, 0.9096, 0.6924], ["Lu", 0.7487, 0.6693, 0.75], ["O", 0.335, 0.4389, 0.7785], ["O", 0.2217, 0.8401, 0.7236], ["Lu", 0.1862, 0.0011, 0.9324], ["Lu", 0.6641, 0.1336, 0.811], ["Lu", 0.6498, 0.103, 0.6875], ["O", 0.6818, 0.3565, 0.6645], ["O", 0.6442, 0.9976, 0.847], ["O", 0.8287, 0.1576, 0.9612], ["O", 0.2646, 0.5846, 0.7199], ["O", 0.1545, 0.1519, 0.7903], ["O", 0.127, 0.9523, 0.8413], ["O", 0.1794, 0.8303, 0.6628], ["O", 0.8526, 0.018, 0.897], ["Lu", 0.2558, 0.2508, 0.7478], ["Lu", 0.9888, 0.4894, 0.8142], ["O", 0.2894, 0.9524, 0.7837], ["O", 0.1425, 0.314, 0.6606], ["Hf", 0.6778, 0.3409, 0.7483], ["Lu", 0.8461, 0.1692, 0.8704], ["Lu", 0.6674, 0.7044, 0.6833], ["O", 0.3526, 0.1847, 0.6637], ["O", 0.5117, 0.9994, 0.959], ["O", 0.4617, 0.2621, 0.7684], ["O", 0.9843, 0.4879, 0.958], ["O", 0.3045, 0.4761, 0.8983], ["Lu", 0.3301, 0.3314, 0.9305], ["Lu", 0.28, 0.7698, 0.8023], ["Lu", 0.1194, 0.781, 0.8675], ["Lu", 0.4111, 0.6348, 0.7569], ["O", 0.1522, 0.1458, 0.9065], ["O", 0.473, 0.8399, 0.8955], ["O", 0.6335, 0.1483, 0.7644], ["Lu", 0.6234, 0.8126, 0.8222], ["Lu", 0.7307, 0.4044, 0.8683], ["Hf", 0.4874, 0.0067, 0.8735], ["O", 0.9263, 0.5947, 0.8506], ["O", 0.7993, 0.0823, 0.7167], ["O", 0.3528, 0.653, 0.6613], ["O", 0.4912, 0.1279, 0.836], ["O", 0.6632, 0.187, 0.891], ["O", 0.0067, 0.1617, 0.842], ["Lu", 0.1426, 0.4803, 0.9298], ["Lu", 0.8384, 0.6753, 0.8176], ["O", 0.6759, 0.4873, 0.719], ["O", 0.8324, 0.666, 0.96], ["Lu", 0.6649, 0.959, 0.7488], ["O", 0.1725, 0.5286, 0.835], ["O", 0.1703, 0.8248, 0.9582], ["O", 0.8313, 0.8494, 0.8373], ["O", 0.7365, 0.4914, 0.7806], ["Lu", 0.0857, 0.8332, 0.7589], ["Lu", 0.7721, 0.2767, 0.9336], ["O", 0.4768, 0.6417, 0.8471], ["Lu", 0.9708, 0.1298, 0.9344], ["O", 0.551, 0.2104, 0.7136], ["O", 0.9332, 0.7446, 0.721], ["O", 0.1567, 0.3238, 0.9572], ["Lu", 0.3222, 0.6525, 0.872], ["Lu", 0.9869, 0.6627, 0.9325], ["Lu", 0.0007, 0.9916, 0.8736], ["O", 0.6424, 0.4983, 0.8404], ["O", 0.7599, 0.0089, 0.7927], ["O", 0.3937, 0.3843, 0.7144], ["Lu", 0.2947, 0.4681, 0.6858], ["Lu", 0.329, 0.7969, 0.6887], ["O", 0.9063, 0.8313, 0.7783], ["O", 0.0049, 0.0039, 0.6655], ["O", 0.3245, 0.9735, 0.9006], ["O", 0.9581, 0.304, 0.908], ["Lu", 0.6573, 0.4973, 0.9389], ["O", 0.307, 0.6475, 0.9581], ["O", 0.4995, 0.9345, 0.7207], ["O", 0.8311, 0.1824, 0.6607], ["O", 0.8131, 0.4835, 0.9108], ["O", 0.16, 0.6584, 0.9033], ["O", 0.5231, 0.3896, 0.9019], ["O", 0.349, 0.3164, 0.8322], ["O", 0.1078, 0.2999, 0.7243], ["Lu", 0.4561, 0.4597, 0.8663], ["O", 0.483, 0.4887, 0.96], ["O", 0.4781, 0.9768, 0.6616], ["O", 0.5074, 0.5062, 0.6634], ["O", 0.6204, 0.7417, 0.7298], ["Lu", 0.1743, 0.3417, 0.8148], ["O", 0.0427, 0.695, 0.7979], ["Lu", 0.9452, 0.0135, 0.804], ["Lu", 0.3642, 0.8373, 0.9346], ["Lu", 0.8681, 0.5363, 0.6893], ["O", 0.0107, 0.5147, 0.6649], ["O", 0.0129, 0.9933, 0.9597], ["Lu", 0.5177, 0.4366, 0.7987], ["O", 0.3278, 0.1734, 0.9587], ["O", 0.8303, 0.6786, 0.6636], ["O", 0.8868, 0.4238, 0.7328], ["O", 0.8133, 0.309, 0.8359], ["O", 0.4802, 0.8145, 0.7859], ["O", 0.2003, 0.6001, 0.7726], ["O", 0.0124, 0.3415, 0.7843], ["Hf", 0.5036, 0.3331, 0.6861], ["Lu", 0.3974, 0.0376, 0.7419], ["O", 0.6217, 0.656, 0.7894], ["Lu", 0.9735, 0.159, 0.6869], ["Lu", 0.2981, 0.1018, 0.8168], ["O", 0.0214, 0.8346, 0.9014], ["O", 0.675, 0.8646, 0.662]]}, "definitions": "The barrier for holes is the channel's valence edge less the insulator's, and that for electrons is the insulator's conduction edge less the channel's. By our own rule, the glass's valence edge passes over one filled level for every 20 anions, which in oxides usually puts it 0.2 to 0.7 eV under the highest, and with nitrogen can put it further. Its conduction edge passes over up to as many empty levels that are spread over fewer than ten atoms.", "run_times": ["r²SCAN and HSE06 on the channel's crystal (4 atoms): 11 s on 16 vCPUs (Intel Xeon).", "melt, quench and vibrations of the glass with PET-MAD, 6 runs (102 atoms): 1,011 to 1,503 s each on 4 vCPUs (Intel Xeon).", "r²SCAN relaxation of the glass in the DFT code, 6 runs (102 atoms): 425 to 1,458 s each on 16 vCPUs (Intel Xeon).", "levels of the glass in the DFT code, once with HSE06 and twice with dielectric-dependent PBE0, 6 runs (102 atoms): 861 to 1,681 s each on 16 vCPUs (Intel Xeon).", "melt and quench of the insulator on the channel with PET-MAD, 10 runs (279 atoms): 492 to 1,626 s each on 16 vCPUs (AMD EPYC, Intel Xeon).", "r²SCAN relaxation of the stack in the DFT code, 10 runs (369 atoms): 461 to 1,441 s each on 16 vCPUs (AMD EPYC, Intel Xeon)."]}